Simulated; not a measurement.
{"formula": "MoS2", "space_group": "R3m", "property": "point defect", "of": {"defect": "O on S's site", "site": ["S", "3a", 0, 0, 0.2497]}, "method": {"name": "HSE06 supercell at one k-point, with the atoms relaxed from where r²SCAN+rVV10 left them after a search in PBEsol, and corrected for its size, with r²SCAN+rVV10's changes of energy in a larger supercell of 96 atoms", "program": "VASP 6.6.1, with our DFT code for the band gap and the permittivities, and pydefect 0.10.1 for the correction", "known_error": "This sort of defect wasn't checked systematically, but donors' levels deeper than 0.1 eV were 0.3 eV from measured ones on average, and anion vacancies' 0.5 eV; those tests had no larger supercell and no relaxation in the hybrid."}, "notes": ["An electron that might trap itself beside it wasn't sought. Only the nearest neighbours are listed, so longer bonds may be left out. An element's sites are numbered in the order in which the structure lists them."], "caution": "The crystal's structure or ground state is in some doubt; see the notes after the results.", "values": {"host_band_gap_eV": 1.31, "stable_charges": [0], "transition_levels": []}, "structure": {"cell": {"a": 3.175, "c": 18.582}, "sites": [["Mo", "3a", 0, 0, 0], ["S", "3a", 0, 0, 0.2497], ["S", "3a", 0, 0, 0.417]], "relaxed_in": "r²SCAN+rVV10", "starting_structure": "a measured one from the Crystallography Open Database"}, "ground_state": {"method": "r²SCAN+rVV10", "program": "our DFT code", "energy_above_hull_meV_per_atom": 0, "magnetic_order": "none"}, "notes_on_the_results": {"notes": ["Charges from +2 to −2 were calculated, in a supercell of 48 atoms whose images lie 9.6 Å apart. There, at one mean-value k-point, away from Γ, VASP relaxed 28 defect structures with PBEsol, and then, with r²SCAN+rVV10, the best at each charge that the defect held. A relaxation stops, often at its first step in the second functional, once it is predicted to gain under 4 meV more in the first or 8 meV in the second, and that gain is counted. One that runs out of steps may have up to 50 meV left. The size correction (after Kumagai and Oba) uses a static permittivity of 5.9 to 15.0 by axis. Each of two sites of S had its own search through the charges. The numbers here are for the site S1, on which the defect costs least in r²SCAN+rVV10, to within 0.1 eV, in mid-gap.", "VASP then relaxed the perfect cell and one of the defect's structures in HSE06, on the same lattice but without dispersion forces. The perfect cell's atoms moved by up to 0.02 Å, which gained 0.16 eV, and the defect's structures were given the same moves beforehand. The valence-band top is the perfect cell's highest level, moved by r²SCAN's step from its k-point to the true top. The gap of 1.31 eV is HSE06's by our DFT code on r²SCAN's structure, less the 0.11 eV by which relaxing narrowed it at the cell's k-point.", "With r²SCAN+rVV10, VASP also relaxed the states that are stable or nearly so in a larger supercell, of 96 atoms whose images lie 12.7 Å apart, and corrected them likewise. That changed their energies by +0.04 eV at 0. HSE06 wasn't run in that cell, and its energies at those charges are given the same changes.", "The defect is neutral at every Fermi level, with no level found in the gap. No positive state was found to be stable in the gap. No negative state was found to be stable in the gap.", "Counting from the valence-band top, the study from r²SCAN+rVV10's energies, in HSE06's gap of 1.42 eV on r²SCAN's structure, has no level in the gap.", "At a charge of 0, it has 3 Mo at 2.06 Å, where S had 3 Mo at 2.39 Å, and lies 0.5 Å off the site.", "The defect's own relaxation in HSE06 gained 0.00 eV at 0.", "The levels on the other site are only for information, and are from r²SCAN+rVV10's energies in the first supercell, counted from HSE06's valence-band top. On S2 it costs 0.01 eV more in mid-gap, and has no level in the gap.", "The remaining notes are on the crystal's structure and ground state.", "At its size, the gap in r²SCAN+rVV10 is typically 20 to 40% too narrow, by our tests, and can be under half the real one."]}, "run_times": {"this_property": ["Our DFT code, r²SCAN single point, 2 runs (3 atoms): 2 s (196 k-points) and 3 s (722 k-points) on 4 vCPUs (AMD EPYC).", "Our DFT code, r²SCAN single point with band energies, 3 runs (3 atoms): from 6 s (196 k-points, bands at 38 k-points) to 9 s (196 k-points, bands at 151 k-points) on 4 vCPUs (AMD EPYC), summing to 23 s.", "Our DFT code, HSE06 single point with band energies (3 atoms, 432 k-points, bands at 2 k-points): 18 s on 16 vCPUs (AMD EPYC).", "Our DFT code, r²SCAN DFPT Γ-point phonons, permittivity and Born charges with their ground state (3 atoms, 338 k-points, further k-points of its own for the field's response): 28 s on 4 vCPUs (AMD EPYC).", "pydefect, finite-size charge corrections, 26 runs: 2 to 4 s each on 4 vCPUs, summing to 58 s.", "Its runs, timed or not, include those on the perfect crystal, and the semilocal search for the defect's structures."]}}